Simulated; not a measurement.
{"material": "RuAl(110) on Pt₂Si(101) (ThH₂ structure)", "family": "metal films on ceramics with which they would react", "design": {"metal": "RuAl(110)", "substrate": "Pt2Si(101)"}, "interface": "RuAl(110) on Pt₂Si(101) (ThH₂ structure)", "metal_structure": "caesium chloride", "model": "A clean film on a clean face, at 0 K. It is strained to a common cell with at least six of its atoms to a layer, and never to a smaller one or a multiple of that, even where the two lattices match, so it usually meets the face at many different sites. The work of adhesion is the work to part them, or twice the metal's surface energy if that is less. The contact angle follows from it by the Young–Dupré equation.", "method": "r²SCAN+rVV10 with PAW at 450 eV, in the DFT code. The learned potential PET-MAD searched for the face's reconstruction and the film's placing, and DFT relaxed the lowest that it found, with the ceramic's lower half held and the film's outer layers rigid. There is no dipole correction. Each material's crystal and surface energy, and an insulator's band edges, were calculated once beforehand, and aren't among this design's timed runs.", "check_against_measurements": {"summary": "This method failed its check. On 45 pairs that would react, changes in the work of adhesion were 1.3 J/m² from those of liquid drops, mostly read at second hand, where 0.45 was allowed and predicting none gives 0.94. Under half of the large changes had the right sign. The drops' works were divided by 0.78, for temperature. A real drop lies on the products of its reaction, while this film lies on the unreacted crystal. The angle was not scored, and the height and any barrier are unchecked.", "properties": {}}, "warnings": ["The film is perfectly ordered, and none of its elements is let gather at a face. Its contact angle is only formal."], "work_of_adhesion_J_per_m2": 3.29, "work_to_part_J_per_m2": 3.29, "work_to_part_before_sides_relax_J_per_m2": 3.85, "work_to_part_by_PET_MAD_J_per_m2": 2.8, "given_back_as_sides_relax_J_per_m2": {"film": 0.28, "ceramic": 0.29}, "contact_angle_degrees": 77, "metal_surface_energy_J_per_m2": 2.7, "ceramic_surface_energy_mean_of_both_faces_J_per_m2": 1.71, "first_layer_above_highest_ceramic_atom_angstrom": 1.89, "first_layer_to_nearest_ceramic_atom": {"Al–Pt": {"least_angstrom": 2.38, "mean_angstrom": 2.58, "film_atoms": 8, "film_atoms_near_the_least": 7, "near_means_within_angstrom": 0.35}, "Al–Si": {"least_angstrom": 2.64, "mean_angstrom": 3.08, "film_atoms": 8, "film_atoms_near_the_least": 4, "near_means_within_angstrom": 0.35}, "Ru–Pt": {"least_angstrom": 2.56, "mean_angstrom": 2.71, "film_atoms": 8, "film_atoms_near_the_least": 8, "near_means_within_angstrom": 0.35}, "Ru–Si": {"least_angstrom": 2.48, "mean_angstrom": 2.73, "film_atoms": 8, "film_atoms_near_the_least": 5, "near_means_within_angstrom": 0.35}}, "in_the_top_angstrom_of_a_cell_of_the_bare_face": "1 Pt and 1 Si", "area_angstrom2": 98.0, "film_principal_strains": [0.0348, -0.0552], "angle_as_laid_between_film_shortest_in_plane_bond_and_face_shortest_repeat_degrees": 4.9, "k_mesh": [4, 2, 1], "crystals": ["Pt₂Si is indexed in I4/mmm, with a = 3.935 Å, c = 5.933 Å, as DFT relaxed it. It started from the Crystallography Open Database's entry 1539010, which PET-MAD relaxed first.", "RuAl is indexed in Pm-3m, with a = 2.977 Å, as DFT relaxed it. It started from the Crystallography Open Database's entry 1527371, which PET-MAD relaxed first."], "structure_relaxed_by_PET_MAD": {"cell_angstrom": [[-6.231, 3.444, 0.0], [-9.777, -10.331, 0.0], [0.0, 0.0, 27.417]], "elements": ["Pt", "Pt", "Pt", "Pt", "Pt", "Pt", "Pt", "Si", "Si", "Si", "Si", "Si", "Si", "Si", "Pt", "Pt", "Pt", "Pt", "Pt", "Pt", "Pt", "Pt", "Pt", "Pt", "Pt", "Pt", "Pt", "Pt", "Si", "Si", "Si", "Si", "Si", "Si", "Si", "Pt", "Pt", "Pt", "Pt", "Pt", "Pt", "Pt", "Pt", "Pt", "Pt", "Pt", "Pt", "Pt", "Pt", "Si", "Si", "Si", "Si", "Si", "Si", "Si", "Pt", "Pt", "Pt", "Pt", "Pt", "Pt", "Pt", "Al", "Al", "Al", "Al", "Al", "Al", "Al", "Al", "Ru", "Ru", "Ru", "Ru", "Ru", "Ru", "Ru", "Ru", "Al", "Al", "Al", "Al", "Al", "Al", "Al", "Al", "Ru", "Ru", "Ru", "Ru", "Ru", "Ru", "Ru", "Ru", "Al", "Al", "Al", "Al", "Al", "Al", "Al", "Al", "Ru", "Ru", "Ru", "Ru", "Ru", "Ru", "Ru", "Ru", "Al", "Al", "Al", "Al", "Al", "Al", "Al", "Al", "Ru", "Ru", "Ru", "Ru", "Ru", "Ru", "Ru", "Ru"], "positions_angstrom": [[-8.539, -4.274, 5.5], [-12.606, -4.274, 5.5], [-6.636, -0.83, 5.5], [-4.472, -4.274, 5.5], [-10.442, -7.718, 5.5], [-4.732, 2.613, 5.5], [-2.569, -0.83, 5.5], [-10.542, -5.414, 6.004], [-14.609, -5.414, 6.004], [-8.638, -1.97, 6.004], [-6.475, -5.414, 6.004], [-2.668, 1.473, 6.004], [-6.735, 1.473, 6.004], [-4.572, -1.97, 6.004], [-8.441, -6.575, 6.941], [-12.508, -6.575, 6.941], [-6.538, -3.131, 6.941], [-10.605, -3.131, 6.941], [-0.567, 0.312, 6.941], [-4.634, 0.312, 6.941], [-8.701, 0.312, 6.941], [-10.474, -5.451, 8.523], [-14.541, -5.451, 8.523], [-8.571, -2.007, 8.523], [-6.407, -5.451, 8.523], [-2.601, 1.436, 8.523], [-6.668, 1.436, 8.523], [-4.504, -2.007, 8.523], [-8.394, -6.599, 9.353], [-12.461, -6.599, 9.353], [-6.491, -3.156, 9.353], [-10.558, -3.156, 9.353], [-0.521, 0.288, 9.353], [-4.588, 0.288, 9.353], [-8.655, 0.288, 9.353], [-8.517, -4.286, 10.146], [-12.553, -4.319, 10.141], [-6.586, -0.807, 10.18], [-4.421, -4.308, 10.146], [-10.381, -7.764, 10.172], [-4.671, 2.574, 10.216], [-2.548, -0.836, 10.223], [-8.283, -6.617, 11.692], [-12.388, -6.595, 11.762], [-6.543, -3.1, 11.695], [-10.654, -3.254, 11.789], [-0.467, 0.227, 11.787], [-4.585, 0.312, 11.892], [-8.705, 0.34, 11.804], [-8.468, -4.26, 12.62], [-12.232, -4.216, 13.622], [-6.687, -0.836, 12.665], [-4.429, -4.318, 12.559], [-10.216, -7.84, 12.654], [-4.615, 2.535, 13.119], [-2.703, -0.925, 13.085], [-10.243, -5.58, 13.325], [-14.326, -5.392, 13.26], [-8.701, -2.028, 13.36], [-6.419, -5.317, 13.255], [-2.47, 1.441, 13.378], [-6.769, 1.446, 13.444], [-4.771, -2.105, 13.482], [-21.686, -8.26, 15.673], [-17.675, -6.553, 15.557], [-24.621, -12.536, 15.484], [-20.601, -10.85, 15.484], [-22.72, -5.678, 15.813], [-28.636, -14.286, 15.539], [-23.579, -15.153, 15.649], [-25.707, -9.958, 15.549], [-24.199, -7.733, 15.618], [-20.282, -6.157, 15.351], [-27.255, -12.11, 15.66], [-23.14, -10.391, 15.294], [-18.979, -8.741, 15.474], [-15.162, -6.999, 15.384], [-26.107, -14.681, 15.165], [-22.049, -13.01, 15.654], [-23.685, -9.132, 17.639], [-19.675, -7.398, 17.595], [-26.604, -13.45, 17.661], [-22.602, -11.659, 17.659], [-18.552, -9.956, 17.737], [-20.802, -4.821, 17.6], [-25.487, -15.986, 17.589], [-27.722, -10.832, 17.758], [-22.219, -6.987, 17.76], [-18.263, -5.24, 17.64], [-25.15, -11.262, 17.654], [-21.11, -9.567, 17.676], [-17.118, -7.792, 17.723], [-29.185, -13.002, 17.696], [-24.071, -13.826, 17.674], [-20.01, -12.115, 17.669], [-21.699, -8.254, 19.812], [-17.697, -6.532, 19.812], [-24.586, -12.558, 19.812], [-20.584, -10.836, 19.812], [-22.813, -5.671, 19.812], [-28.588, -14.28, 19.812], [-23.472, -15.141, 19.812], [-25.701, -9.976, 19.812], [-24.257, -7.823, 19.812], [-20.255, -6.102, 19.812], [-27.144, -12.128, 19.812], [-23.142, -10.406, 19.812], [-19.141, -8.684, 19.812], [-15.139, -6.962, 19.812], [-26.03, -14.711, 19.812], [-22.028, -12.989, 19.812], [-23.7, -9.115, 21.917], [-19.698, -7.393, 21.917], [-26.587, -13.419, 21.917], [-22.585, -11.697, 21.917], [-18.583, -9.976, 21.917], [-20.812, -4.81, 21.917], [-25.473, -16.002, 21.917], [-27.702, -10.836, 21.917], [-22.256, -6.962, 21.917], [-18.254, -5.241, 21.917], [-25.144, -11.267, 21.917], [-21.142, -9.545, 21.917], [-17.14, -7.823, 21.917], [-29.145, -12.989, 21.917], [-24.029, -13.85, 21.917], [-20.027, -12.128, 21.917]]}, "structure_relaxed_by_DFT": {"cell_angstrom": [[-6.231, 3.444, 0.0], [-9.777, -10.331, 0.0], [0.0, 0.0, 27.417]], "elements": ["Pt", "Pt", "Pt", "Pt", "Pt", "Pt", "Pt", "Si", "Si", "Si", "Si", "Si", "Si", "Si", "Pt", "Pt", "Pt", "Pt", "Pt", "Pt", "Pt", "Pt", "Pt", "Pt", "Pt", "Pt", "Pt", "Pt", "Si", "Si", "Si", "Si", "Si", "Si", "Si", "Pt", "Pt", "Pt", "Pt", "Pt", "Pt", "Pt", "Pt", "Pt", "Pt", "Pt", "Pt", "Pt", "Pt", "Si", "Si", "Si", "Si", "Si", "Si", "Si", "Pt", "Pt", "Pt", "Pt", "Pt", "Pt", "Pt", "Al", "Al", "Al", "Al", "Al", "Al", "Al", "Al", "Ru", "Ru", "Ru", "Ru", "Ru", "Ru", "Ru", "Ru", "Al", "Al", "Al", "Al", "Al", "Al", "Al", "Al", "Ru", "Ru", "Ru", "Ru", "Ru", "Ru", "Ru", "Ru", "Al", "Al", "Al", "Al", "Al", "Al", "Al", "Al", "Ru", "Ru", "Ru", "Ru", "Ru", "Ru", "Ru", "Ru", "Al", "Al", "Al", "Al", "Al", "Al", "Al", "Al", "Ru", "Ru", "Ru", "Ru", "Ru", "Ru", "Ru", "Ru"], "positions_angstrom": [[-8.539, -4.274, 5.5], [-12.606, -4.274, 5.5], [-6.636, -0.83, 5.5], [-4.472, -4.274, 5.5], [-10.442, -7.718, 5.5], [-4.732, 2.613, 5.5], [-2.569, -0.83, 5.5], [-10.542, -5.414, 6.004], [-14.609, -5.414, 6.004], [-8.638, -1.97, 6.004], [-6.475, -5.414, 6.004], [-2.668, 1.473, 6.004], [-6.735, 1.473, 6.004], [-4.572, -1.97, 6.004], [-8.441, -6.575, 6.941], [-12.508, -6.575, 6.941], [-6.538, -3.131, 6.941], [-10.605, -3.131, 6.941], [-0.567, 0.312, 6.941], [-4.634, 0.312, 6.941], [-8.701, 0.312, 6.941], [-10.474, -5.451, 8.523], [-14.541, -5.451, 8.523], [-8.571, -2.007, 8.523], [-6.407, -5.451, 8.523], [-2.601, 1.436, 8.523], [-6.668, 1.436, 8.523], [-4.504, -2.007, 8.523], [-8.394, -6.599, 9.353], [-12.461, -6.599, 9.353], [-6.491, -3.156, 9.353], [-10.558, -3.156, 9.353], [-0.521, 0.288, 9.353], [-4.588, 0.288, 9.353], [-8.655, 0.288, 9.353], [-8.506, -4.295, 10.146], [-12.545, -4.321, 10.123], [-6.578, -0.808, 10.185], [-4.417, -4.311, 10.156], [-10.385, -7.766, 10.16], [-4.666, 2.565, 10.202], [-2.534, -0.842, 10.213], [-8.279, -6.636, 11.676], [-12.398, -6.599, 11.741], [-6.524, -3.113, 11.694], [-10.609, -3.274, 11.76], [-0.443, 0.216, 11.766], [-4.536, 0.304, 11.877], [-8.685, 0.344, 11.797], [-8.444, -4.305, 12.638], [-12.224, -4.239, 13.59], [-6.628, -0.831, 12.674], [-4.386, -4.352, 12.559], [-10.186, -7.858, 12.608], [-4.57, 2.536, 13.093], [-2.646, -0.91, 13.096], [-10.26, -5.603, 13.277], [-14.31, -5.398, 13.261], [-8.625, -2.044, 13.286], [-6.385, -5.376, 13.187], [-2.417, 1.45, 13.348], [-6.713, 1.439, 13.396], [-4.717, -2.123, 13.432], [-21.688, -8.274, 15.607], [-17.679, -6.57, 15.52], [-24.624, -12.551, 15.421], [-20.633, -10.857, 15.45], [-22.684, -5.684, 15.759], [-28.638, -14.31, 15.497], [-23.579, -15.157, 15.621], [-25.677, -9.951, 15.489], [-24.231, -7.719, 15.561], [-20.265, -6.181, 15.29], [-27.23, -12.113, 15.63], [-23.133, -10.409, 15.226], [-18.953, -8.804, 15.432], [-15.15, -6.998, 15.373], [-26.105, -14.691, 15.138], [-22.046, -13.025, 15.608], [-23.679, -9.144, 17.576], [-19.673, -7.407, 17.538], [-26.595, -13.471, 17.618], [-22.596, -11.659, 17.608], [-18.542, -9.958, 17.714], [-20.799, -4.84, 17.556], [-25.476, -15.99, 17.559], [-27.714, -10.834, 17.715], [-22.223, -7.012, 17.678], [-18.265, -5.253, 17.586], [-25.156, -11.274, 17.586], [-21.103, -9.578, 17.61], [-17.112, -7.8, 17.648], [-29.17, -13.009, 17.624], [-24.042, -13.816, 17.619], [-19.994, -12.121, 17.602], [-21.696, -8.259, 19.738], [-17.694, -6.537, 19.738], [-24.584, -12.564, 19.738], [-20.582, -10.842, 19.738], [-22.811, -5.676, 19.738], [-28.586, -14.285, 19.738], [-23.469, -15.146, 19.738], [-25.698, -9.981, 19.738], [-24.254, -7.828, 19.738], [-20.252, -6.107, 19.738], [-27.142, -12.133, 19.738], [-23.14, -10.411, 19.738], [-19.138, -8.689, 19.738], [-15.136, -6.968, 19.738], [-26.027, -14.716, 19.738], [-22.026, -12.994, 19.738], [-23.697, -9.12, 21.843], [-19.695, -7.398, 21.843], [-26.584, -13.424, 21.843], [-22.583, -11.703, 21.843], [-18.581, -9.981, 21.843], [-20.81, -4.815, 21.843], [-25.47, -16.007, 21.843], [-27.699, -10.842, 21.843], [-22.253, -6.968, 21.843], [-18.252, -5.246, 21.843], [-25.141, -11.272, 21.843], [-21.139, -9.55, 21.843], [-17.137, -7.828, 21.843], [-29.143, -12.994, 21.843], [-24.026, -13.855, 21.843], [-20.025, -12.133, 21.843]]}, "notes_on_the_results": {"warnings": ["The ceramic's top, from which the height is taken, is at its highest Si, and 0.38 Å above the bare face's. Of the atoms in its outer 1 Å, 3 of 7 Si have risen by 0.40 to 0.89 Å, 3 of 7 Pt have risen by 0.14 to 0.23 Å and 1 of 7 Si has sunk by 0.14 Å. The rest have kept their heights within 0.1 Å.", "By PET-MAD's energies of known phases, these two would react, by 0.11 eV an atom. This is their contact before any new phase has grown."]}, "run_times": ["search of a film's placings with PET-MAD (127 atoms): 163 s on 16 vCPUs (AMD EPYC).", "r²SCAN+rVV10 relaxation of a slab, 5 runs (63 to 127 atoms): 45 to 1,017 s each on 16 vCPUs (AMD EPYC, Intel Xeon)."]}